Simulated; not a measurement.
{"material": "ZrO2 with uncompensated vacancies on 3.12% of the O sites, as a (111) film at -2% biaxial strain", "series": ["ZrO2 with n uncompensated anion vacancies, in a cell of 32 formula units, as a (111) film at -2% strain: the number n changes", "Fluorite oxides with 2 uncompensated anion vacancies, in a cell of 32 formula units, as a (111) film at -2% strain: the host changes", "ZrO2 with 2 uncompensated anion vacancies, in a cell of 32 formula units, as a (111) film: the strain changes"], "method": "Plane-wave PAW DFT in our DFT code, with static nuclei, in a neutral periodic cell of 32 formula units, Zr32O62. Structures were searched with the learned potential PET-MAD, which also proposed the steps, and relaxed on r²SCAN+rVV10's forces at the k-point (¼, ¼, ¼). Values in r²SCAN, PBEsol and LDA are each relaxed again in that functional, on its own lattice, and HSE06's are single points on the r²SCAN+rVV10 structures. Energies, gaps and charges are taken on four k-points that include Γ, after a search for lower electronic states, which also tries spin in the main method, and in the others if the gap is narrow. A gap is between the last filled and the first empty level there, a defect's included. The smooth cutoff is centred at 570 eV, or 510 eV in HSE06. The film is a bulk cell with no surfaces, whose plane is held at this strain from the same composition's stress-free polar phase (positive is tensile). It can stretch and shear out of that plane. The polar phase's long axis is a, its polar and spacer layers alternate along b, and its polar axis is c. Space groups are those of the pure oxides. The starting state was tested for a plateau by relaxing its atoms further, towards 0.001 eV/Å, and then its cell if they moved, and any fall of over 0.5 meV per formula unit was kept. The reversed states and any minimum on a route weren't tested so. Coordinations are Hoppe's effective ones, with their weighted bond lengths. The dopants' and vacancies' sites aren't searched again in the reversed state, so it can differ in energy. Uniform reversal is a climbing elastic band on which the rows of anions along c are held in step, as is the ions' net shift along a and b. The atoms are otherwise free. A barrier is its top over the starting state. That top wasn't tested for a second unstable direction, so a lower way may lie beside it. The polarisation is half the charge that a reversal moves along c, by Berry phases. Those phases, and the images' and the reversed state's energies, are at (¼, ¼, ¼). The steepest slope is the field along c at which the band's own path would run downhill throughout. Nothing is relaxed in a field, so it only estimates the intrinsic coercive field. Real films switch by nuclei and moving walls, at lower fields. The free path holds no atoms, and its barrier depends on the cell's size. It was searched with PET-MAD, on which its way between the saddles rests. The other methods have only the saddle that is highest in the main one. PET-MAD would relax an uncompensated vacancy as a charged one, so it searched with those filled, and DFT refined the summits with them empty. So a path that begins at such a vacancy wasn't looked for.", "known_errors": ["The checks against measurements give mean differences, for r²SCAN+rVV10 unless another method is named. Our marks were set beforehand. A value's is in brackets, and changes between compositions or stresses have to be within 50% of their size, with 80% going the right way.", "The polarisation by the tetragonal route, against spontaneous ones inferred from Y-doped HfO2 films: 12% off on 3 values (mark 20%). This met our marks.", "That polarisation, against √3 times the remanent one of (111) HfO2 films with Ce, Y or Zr: 2.1 times as large on 5 values (mark 20%); the changes are 46% off; 2 of 2 go the right way. This missed our marks. A remanent value counts only the part of a film that is polar and switches.", "The steepest slope of a uniform reversal's energy against its polarisation, on the route where it's least, against the coercive fields along c of (111) HfO2 films with Ce, Y or Zr: 7.7 times as large on 5 values (mark 50%). This missed our marks. Films switch by nuclei and moving walls.", "Barriers have no measured values. Other dopants weren't checked, nor the effects of vacancies or strain.", "VASP's r²SCAN+rVV10 differs by 4% on 22 barriers (of 74 meV per formula unit on average).", "In undoped crystals, on 24 barriers (of 106 meV per formula unit on average), the differences from the RPA are 5% for r²SCAN+rVV10, 7% for r²SCAN, 5% for PBEsol, 9% for LDA and 12% for HSE06.", "The free path is searched twice, the second time harder, and the lower sound one is kept. ", "Our DFT code warns that the Berry phases' mesh is coarse, but 2×2×4 k-points changed 15 polarisations by 0.3% at most.", "Another quasi-random arrangement of the dopants changed 48 uniform barriers by 11% on average, and 37 meV per formula unit at most."], "doubts": ["Some of these results are doubtful; see the notes after them."], "starting_state": {"r²SCAN+rVV10": {"a_b_c_A": [5.218, 5.025, 5.027], "angles_deg": [88.5, 88.7, 88.7], "volume_per_cation_site_A3": 32.93, "by_element": {"Zr": {"bond_A": 2.13, "bader_charge_e": 2.61}, "O": {"coordination": 3.4, "bond_A": 2.128, "bader_charge_e": -1.35}}, "mean_anion_shifts_from_fluorite_A": {"tetragonal_along_a": 0.366, "polar_along_c": 0.327, "antipolar_along_c": 0.319}, "mean_stress_in_the_plane_GPa": -8.4}, "gap_eV": {"r²SCAN+rVV10": 1.67, "HSE06": 2.29}}, "uniform_reversal": {"by the tetragonal structure": {"motion": "The threefold oxygens go back through their fluorite sites, and the same layers end polar.", "barrier_meV_per_formula_unit": {"r²SCAN+rVV10": 38.0, "PBEsol": 38.1, "HSE06": 30.8}, "polarisation_uC_per_cm2": {"r²SCAN+rVV10": 61.1, "r²SCAN": 58.3, "PBEsol": 61.5, "LDA": 63.9}, "steepest_slope_as_a_field_there_and_back_MV_per_cm": {"r²SCAN+rVV10": [9.0, 10.1], "r²SCAN": [9.2, 10.4], "PBEsol": [9.0, 10.6], "LDA": [10.1, 10.6]}, "reversed_state's_energy_meV_per_formula_unit": {"r²SCAN+rVV10": -2.2, "r²SCAN": -2.3, "PBEsol": -2.2, "LDA": -2.1}, "r²SCAN+rVV10": {"tetragonal_minimum": "yes", "polarisation_normal_to_the_film_uC_per_cm2": 36.5, "anions'_mean_travel_against_the_cations_A": 0.655, "effective_charge_of_an_anion_over_that_travel_e": -1.98, "images": {"charge_switched_uC_per_cm2": [0.0, 12.7, 29.1, 36.6, 45.3, 53.6, 58.9, 75.5, 90.8, 97.7, 105.3, 113.9, 122.1], "energy_meV_per_formula_unit": [0.0, 15.5, 35.7, 31.9, 20.4, 9.8, 6.7, 22.8, 38.3, 34.7, 22.3, 5.1, -2.2], "largest_force_left_eV_per_A": 0.08}}, "top": {"r²SCAN+rVV10": {"a_b_c_A": [5.234, 5.054, 5.068], "angles_deg": [87.8, 88.1, 88.2], "volume_per_cation_site_A3": 33.45, "by_element": {"Zr": {"coordination": 6.2, "bond_A": 2.123, "bader_charge_e": 2.62}, "O": {"coordination": 3.2, "bond_A": 2.124, "bader_charge_e": -1.35}}, "mean_anion_shifts_from_fluorite_A": {"tetragonal_along_a": 0.312, "polar_along_c": -0.153, "antipolar_along_c": -0.126}, "mean_stress_in_the_plane_GPa": -6.2}, "gap_eV": {"r²SCAN+rVV10": 1.34, "HSE06": 1.98}}}, "with the layers changing roles": {"motion": "The spacer layers turn polar as the polar ones turn into spacers. Halfway is the Pbcn structure, or the tetragonal one where the antipolar shift vanishes.", "barrier_meV_per_formula_unit": {"r²SCAN+rVV10": 36.7, "PBEsol": 36.5, "HSE06": 29.9}, "polarisation_uC_per_cm2": {"r²SCAN+rVV10": 59.9, "r²SCAN": 57.2, "PBEsol": 60.4, "LDA": 62.6}, "steepest_slope_as_a_field_there_and_back_MV_per_cm": {"r²SCAN+rVV10": [9.5, 7.1], "r²SCAN": [8.6, 5.7], "PBEsol": [9.6, 6.6], "LDA": [10.1]}, "reversed_state's_energy_meV_per_formula_unit": {"r²SCAN+rVV10": 14.1, "r²SCAN": 13.6, "PBEsol": 12.4, "LDA": 11.3}, "antipolar_shift_near_halfway_A": {"r²SCAN+rVV10": 0.0, "r²SCAN": 0.02, "PBEsol": 0.0, "LDA": 0.0}, "r²SCAN+rVV10": {"polarisation_normal_to_the_film_uC_per_cm2": 35.8, "anions'_mean_travel_against_the_cations_A": 0.621, "effective_charge_of_an_anion_over_that_travel_e": -2.05, "images": {"charge_switched_uC_per_cm2": [0.0, 5.3, 11.8, 19.9, 30.0, 37.1, 47.1, 54.5, 62.5, 68.0, 75.9, 84.4, 92.4, 99.5, 106.4, 113.2, 119.8], "energy_meV_per_formula_unit": [0.0, 3.4, 13.9, 29.1, 37.1, 33.5, 20.1, 11.1, 11.5, 21.1, 32.1, 33.0, 25.3, 17.6, 14.1], "largest_force_left_eV_per_A": 0.07}}, "top": {"r²SCAN+rVV10": {"a_b_c_A": [5.225, 5.054, 5.071], "angles_deg": [87.8, 88.1, 88.3], "volume_per_cation_site_A3": 33.42, "by_element": {"Zr": {"coordination": 6.2, "bond_A": 2.125, "bader_charge_e": 2.62}, "O": {"coordination": 3.2, "bond_A": 2.124, "bader_charge_e": -1.35}}, "mean_anion_shifts_from_fluorite_A": {"tetragonal_along_a": 0.311, "polar_along_c": 0.158, "antipolar_along_c": 0.125}, "mean_stress_in_the_plane_GPa": -6.2}, "gap_eV": {"r²SCAN+rVV10": 1.44, "HSE06": 2.08}}}, "across the cation planes": {"motion": "The threefold oxygens go on through a plane of cations, by the Pbcm structure. That moves charge the opposite way to the other two routes.", "barrier_meV_per_formula_unit": {"r²SCAN+rVV10": 91.9, "r²SCAN": 107.2, "PBEsol": 96.1, "LDA": 87.1, "HSE06": 127.3}, "polarisation_uC_per_cm2": {"r²SCAN+rVV10": 61.5, "r²SCAN": 63.5, "PBEsol": 61.6, "LDA": 60.9}, "steepest_slope_as_a_field_there_and_back_MV_per_cm": {"r²SCAN+rVV10": [10.9, 11.2], "r²SCAN": [12.1, 12.4], "PBEsol": [11.5, 11.8], "LDA": [11.3]}, "reversed_state's_energy_meV_per_formula_unit": {"r²SCAN+rVV10": -0.9, "r²SCAN": -1.0, "PBEsol": -0.6, "LDA": -0.4}, "r²SCAN+rVV10": {"polarisation_normal_to_the_film_uC_per_cm2": 36.8, "anions'_mean_travel_against_the_cations_A": 0.646, "effective_charge_of_an_anion_over_that_travel_e": -2.02, "images": {"charge_switched_uC_per_cm2": [0.0, 7.3, 17.1, 30.0, 45.3, 61.9, 78.2, 93.1, 105.8, 115.7, 123.0], "energy_meV_per_formula_unit": [0.0, 5.7, 24.0, 52.9, 80.6, 92.0, 80.3, 51.7, 22.8, 4.6, -0.9], "largest_force_left_eV_per_A": 0.05}}, "top": {"r²SCAN+rVV10": {"a_b_c_A": [5.249, 5.003, 4.917], "angles_deg": [90.0, 89.5, 88.6], "volume_per_cation_site_A3": 32.27, "by_element": {"Zr": {"coordination": 6.0, "bond_A": 2.121, "bader_charge_e": 2.6}, "O": {"coordination": 3.1, "bond_A": 2.11, "bader_charge_e": -1.34}}, "mean_anion_shifts_from_fluorite_A": {"tetragonal_along_a": 0.395, "polar_along_c": 0.638, "antipolar_along_c": 0.637}, "bader_electrons_in_basins_with_no_nucleus": 0.14, "mean_stress_in_the_plane_GPa": -5.0}, "gap_eV": {"r²SCAN+rVV10": 1.92, "HSE06": 2.54}}}}, "easiest_uniform_route": {"r²SCAN+rVV10": "with the layers changing roles or by the tetragonal structure (within 2 meV)", "PBEsol": "with the layers changing roles or by the tetragonal structure (within 2 meV)", "LDA": "with the layers changing roles or by the tetragonal structure (within 2 meV)", "HSE06": "with the layers changing roles or by the tetragonal structure (within 2 meV)"}, "lowest_free_path_found": {"search": "PET-MAD relaxed 14 paths, towards 3 reversed states. The one that was kept, by its r²SCAN+rVV10 top, began as the route across the cation planes, taken by single rows of oxygen. It has 6 high summits in PET-MAD, of which r²SCAN+rVV10 refined 4.", "barrier_meV_per_formula_unit": {"r²SCAN+rVV10": 21.1, "r²SCAN": 22.6, "LDA": 20.0, "HSE06": 26.2}, "PET-MAD": {"deepest_well_on_the_way_under_both_polar_states_meV_per_formula_unit": 22}, "r²SCAN+rVV10": {"barrier_eV_per_cell": 0.68, "barrier_over_the_lowest_uniform_one": 0.57, "rows_of_oxygen_at_the_top": {"under a fifth of the way": 0, "on their way": 4, "over four fifths of the way": 4}}, "top": {"r²SCAN+rVV10": {"a_b_c_A": [5.2, 5.05, 5.053], "angles_deg": [88.0, 88.6, 88.6], "volume_per_cation_site_A3": 33.13, "by_element": {"Zr": {"coordination": 6.4, "bond_A": 2.131, "bader_charge_e": 2.6}, "O": {"coordination": 3.3, "bond_A": 2.128, "bader_charge_e": -1.34}}, "mean_anion_shifts_from_fluorite_A": {"tetragonal_along_a": 0.333, "polar_along_c": 0.86, "antipolar_along_c": 0.867}, "mean_stress_in_the_plane_GPa": -5.3}, "gap_eV": {"r²SCAN+rVV10": 1.65, "HSE06": 2.24}}}, "changes": {"from": "ZrO2 with uncompensated vacancies on 3.12% of the O sites, as a (111) film at 0% biaxial strain", "the barrier to uniform reversal by the tetragonal structure, in meV per formula unit": {"methods_agree_on_the_sign": "too close to tell"}, "the barrier to uniform reversal with the layers changing roles, in meV per formula unit": {"methods_agree_on_the_sign": "yes among these, but there is no value in LDA", "note": "The other case's record lists a doubt on this."}, "the barrier to uniform reversal across the cation planes, in meV per formula unit": {"r²SCAN+rVV10": -25.4, "LDA": -27.3, "HSE06": -25.3, "methods_agree_on_the_sign": "yes"}, "the barrier on the lowest free path found, in meV per formula unit": {"methods_agree_on_the_sign": "yes", "note": "The two paths lead to different reversed states, by different routes, which the methods can rank differently."}, "the polarisation that reverses by the tetragonal structure, in μC/cm²": {"r²SCAN+rVV10": 5.3, "r²SCAN": 4.6, "PBEsol": 4.6, "LDA": 5.0, "methods_agree_on_the_sign": "yes"}, "the polarisation that reverses across the cation planes, in μC/cm²": {"r²SCAN+rVV10": -2.9, "r²SCAN": -2.4, "PBEsol": -2.5, "LDA": -2.7, "methods_agree_on_the_sign": "yes"}}, "r²SCAN+rVV10_structure_at_the_top_with_the_layers_changing_roles": {"cell_A": [[10.446, 0.181, 0.214], [0.119, 10.105, 0.214], [0.119, 0.181, 10.14]], "fractional_positions": {"Zr": "0.0066 0.0008 0.0108; 0.0094 0.0025 0.5082; 0.9893 0.2462 0.2605; 0.9896 0.2439 0.7577; 0.0079 0.5003 0.0097; 0.0083 0.5038 0.5105; 0.9910 0.7465 0.2590; 0.9898 0.7439 0.7578; 0.2450 0.0115 0.2586; 0.2418 0.0074 0.7616; 0.2534 0.2481 0.0194; 0.2623 0.2432 0.5062; 0.2458 0.5090 0.2634; 0.2413 0.5059 0.7600; 0.2609 0.7471 0.0120; 0.2598 0.7498 0.5128; 0.5041 0.0005 0.0098; 0.5088 0.9982 0.5118; 0.4912 0.2457 0.2581; 0.4861 0.2420 0.7581; 0.5048 0.4979 0.0107; 0.5087 0.5006 0.5107; 0.4907 0.7461 0.2570; 0.4897 0.7400 0.7588; 0.7430 0.0084 0.2625; 0.7432 0.0067 0.7642; 0.7621 0.2505 0.0143; 0.7583 0.2486 0.5171; 0.7433 0.5106 0.2620; 0.7438 0.5064 0.7646; 0.7611 0.7492 0.0133; 0.7591 0.7483 0.5160", "O": "0.1133 0.1370 0.3821; 0.1399 0.1372 0.6379; 0.1041 0.1424 0.8976; 0.0954 0.3779 0.1550; 0.1659 0.3950 0.4142; 0.0811 0.3986 0.6700; 0.1670 0.3965 0.9147; 0.1416 0.6335 0.1395; 0.1065 0.6386 0.3891; 0.1408 0.6376 0.6376; 0.1041 0.6377 0.8901; 0.0873 0.9002 0.1681; 0.1660 0.8948 0.4148; 0.0852 0.8946 0.6639; 0.1639 0.8931 0.9124; 0.3907 0.1153 0.1472; 0.3908 0.1135 0.6345; 0.3506 0.1128 0.8915; 0.3397 0.3637 0.1612; 0.4181 0.3528 0.4166; 0.3317 0.3555 0.6646; 0.4184 0.3520 0.9165; 0.3942 0.6171 0.1399; 0.3557 0.6150 0.3901; 0.3930 0.6135 0.6397; 0.3537 0.6124 0.8900; 0.3362 0.8594 0.1587; 0.4154 0.8627 0.4100; 0.3347 0.8578 0.6638; 0.4170 0.8556 0.9123; 0.6438 0.1381 0.1389; 0.5997 0.1329 0.3887; 0.6404 0.1307 0.6383; 0.6026 0.1340 0.8888; 0.5895 0.3969 0.1662; 0.6665 0.3924 0.4126; 0.5864 0.3873 0.6632; 0.6645 0.3919 0.9146; 0.6428 0.6395 0.1395; 0.6049 0.6361 0.3892; 0.6413 0.6298 0.6376; 0.6048 0.6335 0.8892; 0.5870 0.8959 0.1645; 0.6665 0.8913 0.4111; 0.5888 0.8857 0.6627; 0.6630 0.8924 0.9142; 0.8994 0.1197 0.1397; 0.8538 0.1169 0.3900; 0.8930 0.1143 0.6396; 0.8534 0.1163 0.8899; 0.8398 0.3650 0.1592; 0.9181 0.3587 0.4152; 0.8333 0.3566 0.6638; 0.9161 0.3604 0.9102; 0.8953 0.6182 0.1399; 0.8552 0.6174 0.3896; 0.8922 0.6150 0.6401; 0.8542 0.6154 0.8900; 0.8377 0.8634 0.1600; 0.9173 0.8591 0.4142; 0.8343 0.8576 0.6639; 0.9155 0.8585 0.9112"}}, "notes_on_the_results": {"doubts": ["In PET-MAD the free path passes through a structure 22 meV per formula unit below both polar states. The barrier that is given counts from the start, and the climb out of that structure is larger."]}, "run_times": ["tighter r²SCAN+rVV10 relaxations of the phases in our DFT code, 5 runs (94 atoms): 45 to 76 s each on 8 vCPUs (AMD EPYC, Intel Xeon).", "one route's r²SCAN+rVV10 relaxations and elastic bands in our DFT code, with starts and steps from PET-MAD, 3 runs (94 atoms): 1,162 to 3,649 s each on 8 vCPUs (AMD EPYC, Intel Xeon).", "a search for paths with PET-MAD, and its r²SCAN+rVV10 saddles in our DFT code, 2 runs (94 atoms): 2,608 to 2,654 s each on 16 vCPUs (AMD EPYC).", "r²SCAN+rVV10 single points in our DFT code, with a search for lower electronic states and Bader charges (94 atoms): 3,222 s on 8 vCPUs (AMD EPYC).", "the phases, bands and saddle relaxed again in r²SCAN, in our DFT code, with steps from PET-MAD (94 atoms): 10,118 s on 8 vCPUs (Intel Xeon).", "tighter r²SCAN relaxations of the phases in our DFT code (94 atoms): 240 s on 8 vCPUs (Intel Xeon).", "r²SCAN single points in our DFT code, with a search for lower electronic states (94 atoms): 859 s on 8 vCPUs (Intel Xeon).", "the phases, bands and saddle relaxed again in PBEsol, in our DFT code, with steps from PET-MAD (94 atoms): 4,167 s on 8 vCPUs (AMD EPYC).", "tighter PBEsol relaxations of the phases in our DFT code (94 atoms): 323 s on 8 vCPUs (Intel Xeon).", "PBEsol single points in our DFT code, with a search for lower electronic states (94 atoms): 732 s on 8 vCPUs (Intel Xeon).", "the phases, bands and saddle relaxed again in LDA, in our DFT code, with steps from PET-MAD (94 atoms): 4,220 s on 8 vCPUs (AMD EPYC).", "tighter LDA relaxations of the phases in our DFT code (94 atoms): 180 s on 8 vCPUs (Intel Xeon).", "LDA single points in our DFT code, with a search for lower electronic states (94 atoms): 129 s on 8 vCPUs (AMD EPYC).", "HSE06 single points in our DFT code, with a search for lower electronic states (94 atoms): 122 s on one H100.", "r²SCAN+rVV10 single points in our DFT code, with a search for lower electronic states and Berry phases (94 atoms): 5,500 s on 8 vCPUs (Intel Xeon).", "r²SCAN single points in our DFT code, with a search for lower electronic states and Berry phases (94 atoms): 2,068 s on 8 vCPUs (AMD EPYC 9755).", "PBEsol single points in our DFT code, with a search for lower electronic states and Berry phases (94 atoms): 424 s on 8 vCPUs (AMD EPYC).", "LDA single points in our DFT code, with a search for lower electronic states and Berry phases (94 atoms): 797 s on 8 vCPUs (Intel Xeon)."]}